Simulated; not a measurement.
{"series": "Responses to fields and strains: HfO2 with 2n Sc on cation sites and n W on cation sites, in a cell of 32 formula units, stress-free", "what_changes": "the number n", "about": "These values are gathered from the members' own records, and the series may have further members that aren't given here. A pair of members is compared in the methods that have both. The methods disagree on it if two put it in opposite orders, each by more than any stated margin, and it's otherwise too close to tell if one is within that margin. Signs are counted likewise. A percentage is null where the mean size is within the margin. Agreement between methods doesn't show that they're right.", "quantities": [{"quantity": "the polar phase's mean static permittivity", "methods_and_checks": ["DFT, for one domain at 0 K, from structures that the learned potential PET-MAD proposed. Each functional has its own relaxations. Against measurements, the static permittivity of stress-free cells in r²SCAN+rVV10 had errors of −31 to +145% (8 values) in HfO2 and its alloys and −11 to +27% (6 values) in ZrO2 and its alloys."], "members": [{"member": "n = 0 (Hf32O64)", "r²SCAN+rVV10": 20.9, "r²SCAN": 21.6, "PBEsol": 22.3, "LDA": 21.1, "HSE06": 20.8}, {"member": "n = 1 (Hf29Sc2WO64)", "r²SCAN+rVV10": 21.7, "r²SCAN": 22.5, "PBEsol": 23.1, "LDA": 21.8, "HSE06": 21.7}, {"member": "n = 2 (Hf26Sc4W2O64)", "r²SCAN+rVV10": 22.5, "r²SCAN": 23.3, "PBEsol": 24.0, "LDA": 22.6, "HSE06": 22.6}], "agreement": {"margin": 0.2, "all methods": {"on_each_member's_sign": {"agree": 3, "disagree": 0}, "on_each_pair's_order": {"agree": 3, "disagree": 0}}, "r²SCAN against r²SCAN+rVV10": {"on_each_member's_sign": {"agree": 3, "disagree": 0}, "on_each_pair's_order": {"agree": 3, "disagree": 0}, "mean_difference": 0.767, "mean_absolute_difference_as_percent_of_the_mean_size": 3.5, "mean_absolute_difference_in_changes_between_members_as_percent_of_their_mean_size": 6.2}, "PBEsol against r²SCAN+rVV10": {"on_each_member's_sign": {"agree": 3, "disagree": 0}, "on_each_pair's_order": {"agree": 3, "disagree": 0}, "mean_difference": 1.43, "mean_absolute_difference_as_percent_of_the_mean_size": 6.6, "mean_absolute_difference_in_changes_between_members_as_percent_of_their_mean_size": 6.2}, "LDA against r²SCAN+rVV10": {"on_each_member's_sign": {"agree": 3, "disagree": 0}, "on_each_pair's_order": {"agree": 3, "disagree": 0}, "mean_difference": 0.133, "mean_absolute_difference_as_percent_of_the_mean_size": 0.6, "mean_absolute_difference_in_changes_between_members_as_percent_of_their_mean_size": 6.3}, "HSE06 against r²SCAN+rVV10": {"on_each_member's_sign": {"agree": 3, "disagree": 0}, "on_each_pair's_order": {"agree": 3, "disagree": 0}, "mean_difference": 0.0, "mean_absolute_difference_as_percent_of_the_mean_size": 0.3, "mean_absolute_difference_in_changes_between_members_as_percent_of_their_mean_size": 12.5}}}, {"quantity": "the polar phase's e33, in C/m²", "methods_and_checks": ["DFT, for one domain at 0 K, from structures that the learned potential PET-MAD proposed. Each functional has its own relaxations. Signs are for an axis along the polarisation, as counted from the fluorite structure. This quantity wasn't checked against measurements in HfO2 or ZrO2."], "members": [{"member": "n = 0 (Hf32O64)", "r²SCAN+rVV10": -1.4, "r²SCAN": -1.27, "PBEsol": -1.34, "LDA": -1.47, "HSE06": -1.3}, {"member": "n = 1 (Hf29Sc2WO64)", "r²SCAN+rVV10": -1.44, "r²SCAN": -1.37, "PBEsol": -1.39, "LDA": -1.49, "HSE06": -1.4}, {"member": "n = 2 (Hf26Sc4W2O64)", "r²SCAN+rVV10": -1.59, "r²SCAN": -1.55, "PBEsol": -1.53, "LDA": -1.6, "HSE06": -1.61}], "agreement": {"margin": 0.015, "all methods": {"on_each_member's_sign": {"agree": 3, "disagree": 0}, "on_each_pair's_order": {"agree": 3, "disagree": 0}}, "r²SCAN against r²SCAN+rVV10": {"on_each_member's_sign": {"agree": 3, "disagree": 0}, "on_each_pair's_order": {"agree": 3, "disagree": 0}, "mean_difference": 0.08, "mean_absolute_difference_as_percent_of_the_mean_size": 5.4, "mean_absolute_difference_in_changes_between_members_as_percent_of_their_mean_size": 47.4}, "PBEsol against r²SCAN+rVV10": {"on_each_member's_sign": {"agree": 3, "disagree": 0}, "on_each_pair's_order": {"agree": 3, "disagree": 0}, "mean_difference": 0.0567, "mean_absolute_difference_as_percent_of_the_mean_size": 3.8, "mean_absolute_difference_in_changes_between_members_as_percent_of_their_mean_size": 5.3}, "LDA against r²SCAN+rVV10": {"on_each_member's_sign": {"agree": 3, "disagree": 0}, "on_each_pair's_order": {"agree": 3, "disagree": 0}, "mean_difference": -0.0433, "mean_absolute_difference_as_percent_of_the_mean_size": 2.9, "mean_absolute_difference_in_changes_between_members_as_percent_of_their_mean_size": 31.6}, "HSE06 against r²SCAN+rVV10": {"on_each_member's_sign": {"agree": 3, "disagree": 0}, "on_each_pair's_order": {"agree": 3, "disagree": 0}, "mean_difference": 0.04, "mean_absolute_difference_as_percent_of_the_mean_size": 3.6, "mean_absolute_difference_in_changes_between_members_as_percent_of_their_mean_size": 63.2}}}, {"quantity": "the polar phase's d33 with its plane clamped, in pm/V", "methods_and_checks": ["DFT, for one domain at 0 K, from structures that the learned potential PET-MAD proposed. Each functional has its own relaxations. Signs are for an axis along the polarisation, as counted from the fluorite structure. This quantity wasn't checked against measurements in HfO2 or ZrO2."], "members": [{"member": "n = 0 (Hf32O64)", "r²SCAN+rVV10": -3.42, "r²SCAN": -3.1, "PBEsol": -3.42, "LDA": -3.64, "HSE06": -3.11}, {"member": "n = 1 (Hf29Sc2WO64)", "r²SCAN+rVV10": -3.63, "r²SCAN": -3.42, "PBEsol": -3.64, "LDA": -3.77, "HSE06": -3.47}, {"member": "n = 2 (Hf26Sc4W2O64)", "r²SCAN+rVV10": -4.11, "r²SCAN": -4.03, "PBEsol": -4.13, "LDA": -4.14, "HSE06": -4.17}], "agreement": {"margin": 0.05, "all methods": {"on_each_member's_sign": {"agree": 3, "disagree": 0}, "on_each_pair's_order": {"agree": 3, "disagree": 0}}, "r²SCAN against r²SCAN+rVV10": {"on_each_member's_sign": {"agree": 3, "disagree": 0}, "on_each_pair's_order": {"agree": 3, "disagree": 0}, "mean_difference": 0.203, "mean_absolute_difference_as_percent_of_the_mean_size": 5.5, "mean_absolute_difference_in_changes_between_members_as_percent_of_their_mean_size": 34.8}, "PBEsol against r²SCAN+rVV10": {"on_each_member's_sign": {"agree": 3, "disagree": 0}, "on_each_pair's_order": {"agree": 3, "disagree": 0}, "mean_difference": -0.01, "mean_absolute_difference_as_percent_of_the_mean_size": 0.3, "mean_absolute_difference_in_changes_between_members_as_percent_of_their_mean_size": 2.9}, "LDA against r²SCAN+rVV10": {"on_each_member's_sign": {"agree": 3, "disagree": 0}, "on_each_pair's_order": {"agree": 3, "disagree": 0}, "mean_difference": -0.13, "mean_absolute_difference_as_percent_of_the_mean_size": 3.5, "mean_absolute_difference_in_changes_between_members_as_percent_of_their_mean_size": 27.5}, "HSE06 against r²SCAN+rVV10": {"on_each_member's_sign": {"agree": 3, "disagree": 0}, "on_each_pair's_order": {"agree": 3, "disagree": 0}, "mean_difference": 0.137, "mean_absolute_difference_as_percent_of_the_mean_size": 4.7, "mean_absolute_difference_in_changes_between_members_as_percent_of_their_mean_size": 53.6}}}, {"quantity": "the tetragonal phase's mean static permittivity", "methods_and_checks": ["DFT, for one domain at 0 K, from structures that the learned potential PET-MAD proposed. Each functional has its own relaxations. Against measurements, the static permittivity of stress-free cells in r²SCAN+rVV10 had errors of −31 to +145% (8 values) in HfO2 and its alloys and −11 to +27% (6 values) in ZrO2 and its alloys."], "members": [{"member": "n = 0 (Hf32O64)", "r²SCAN+rVV10": 79.6, "r²SCAN": 122.1, "PBEsol": 85.4, "LDA": 56.2, "HSE06": 81.3}, {"member": "n = 1 (Hf29Sc2WO64)", "note": "In r²SCAN and HSE06 the tetragonal cell has distorted with the cell's own period, and only 41 to 45% of the Hf and Zr that could have eight bonds keep them. That can halve its permittivity. The other methods are in a less distorted form. The tetragonal phase's ions don't respond linearly to fields of ±1 MV/cm in r²SCAN+rVV10, so its linear values may hold only for much smaller ones.", "r²SCAN+rVV10": 65.1, "r²SCAN": 30.8, "PBEsol": 73.7, "LDA": 57.8, "HSE06": 28.5}, {"member": "n = 2 (Hf26Sc4W2O64)", "note": "In every method the tetragonal cell has distorted with the cell's own period, and only 35 to 46% of the Hf and Zr that could have eight bonds keep them. That can halve its permittivity. The tetragonal phase's atoms moved further after its cell was relaxed, which leaves a stress of 0.8 GPa in r²SCAN+rVV10.", "r²SCAN+rVV10": 32.0, "r²SCAN": 36.6, "PBEsol": 40.3, "LDA": 31.0, "HSE06": 33.0}], "agreement": {"margin": 0.6, "all methods": {"on_each_member's_sign": {"agree": 3, "disagree": 0}, "on_each_pair's_order": {"agree": 1, "disagree": 2}}, "r²SCAN against r²SCAN+rVV10": {"on_each_member's_sign": {"agree": 3, "disagree": 0}, "on_each_pair's_order": {"agree": 2, "disagree": 1}, "mean_difference": 4.27, "mean_absolute_difference_as_percent_of_the_mean_size": 46.1, "mean_absolute_difference_in_changes_between_members_as_percent_of_their_mean_size": 161.3}, "PBEsol against r²SCAN+rVV10": {"on_each_member's_sign": {"agree": 3, "disagree": 0}, "on_each_pair's_order": {"agree": 3, "disagree": 0}, "mean_difference": 7.57, "mean_absolute_difference_as_percent_of_the_mean_size": 12.8, "mean_absolute_difference_in_changes_between_members_as_percent_of_their_mean_size": 5.9}, "LDA against r²SCAN+rVV10": {"on_each_member's_sign": {"agree": 3, "disagree": 0}, "on_each_pair's_order": {"agree": 2, "disagree": 1}, "mean_difference": -10.6, "mean_absolute_difference_as_percent_of_the_mean_size": 17.9, "mean_absolute_difference_in_changes_between_members_as_percent_of_their_mean_size": 47.1}, "HSE06 against r²SCAN+rVV10": {"on_each_member's_sign": {"agree": 3, "disagree": 0}, "on_each_pair's_order": {"agree": 2, "disagree": 1}, "mean_difference": -11.3, "mean_absolute_difference_as_percent_of_the_mean_size": 22.2, "mean_absolute_difference_in_changes_between_members_as_percent_of_their_mean_size": 80.5}}}, {"quantity": "the monoclinic phase's mean static permittivity", "methods_and_checks": ["DFT, for one domain at 0 K, from structures that the learned potential PET-MAD proposed. Each functional has its own relaxations. Against measurements, the static permittivity of stress-free cells in r²SCAN+rVV10 had errors of −31 to +145% (8 values) in HfO2 and its alloys and −11 to +27% (6 values) in ZrO2 and its alloys."], "members": [{"member": "n = 0 (Hf32O64)", "r²SCAN+rVV10": 17.3, "r²SCAN": 17.6, "PBEsol": 18.2, "LDA": 17.5, "HSE06": 17.0}, {"member": "n = 1 (Hf29Sc2WO64)", "r²SCAN+rVV10": 17.9, "r²SCAN": 18.2, "PBEsol": 18.8, "LDA": 18.0, "HSE06": 17.6}, {"member": "n = 2 (Hf26Sc4W2O64)", "r²SCAN+rVV10": 18.5, "r²SCAN": 18.9, "PBEsol": 19.5, "LDA": 18.6, "HSE06": 18.3}], "agreement": {"margin": 0.2, "all methods": {"on_each_member's_sign": {"agree": 3, "disagree": 0}, "on_each_pair's_order": {"agree": 3, "disagree": 0}}, "r²SCAN against r²SCAN+rVV10": {"on_each_member's_sign": {"agree": 3, "disagree": 0}, "on_each_pair's_order": {"agree": 3, "disagree": 0}, "mean_difference": 0.333, "mean_absolute_difference_as_percent_of_the_mean_size": 1.9, "mean_absolute_difference_in_changes_between_members_as_percent_of_their_mean_size": 8.3}, "PBEsol against r²SCAN+rVV10": {"on_each_member's_sign": {"agree": 3, "disagree": 0}, "on_each_pair's_order": {"agree": 3, "disagree": 0}, "mean_difference": 0.933, "mean_absolute_difference_as_percent_of_the_mean_size": 5.2, "mean_absolute_difference_in_changes_between_members_as_percent_of_their_mean_size": 8.3}, "LDA against r²SCAN+rVV10": {"on_each_member's_sign": {"agree": 3, "disagree": 0}, "on_each_pair's_order": {"agree": 3, "disagree": 0}, "mean_difference": 0.133, "mean_absolute_difference_as_percent_of_the_mean_size": 0.7, "mean_absolute_difference_in_changes_between_members_as_percent_of_their_mean_size": 8.3}, "HSE06 against r²SCAN+rVV10": {"on_each_member's_sign": {"agree": 3, "disagree": 0}, "on_each_pair's_order": {"agree": 3, "disagree": 0}, "mean_difference": -0.267, "mean_absolute_difference_as_percent_of_the_mean_size": 1.5, "mean_absolute_difference_in_changes_between_members_as_percent_of_their_mean_size": 8.3}}}]}